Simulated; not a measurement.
{"formula": "CHCl3", "space_group": "Pnma", "property": "refractive index and optical absorption", "method": {"name": "r²SCAN+rVV10 by independent particles, moved to HSE06's gap, without excitons, local fields, phonons or spin–orbit coupling", "program": "dft", "known_error": "In our tests on three crystals of molecules or rare-gas atoms the refractive index was 6 to 9% too high, partly because their relaxed cells are denser than the measured ones."}, "notes": ["Local fields, which are strong in a molecule or a molecular ion, would lower the index most along its bonds, and can halve the birefringence.", "The onsets rest on HSE06's gap, which is too narrow in such crystals, and leave out excitons, which lower a real edge and so take back much of that error, or reverse it. In our two tests, that gap lay 0.3 and 0.4 eV above the measured edge of absorption.", "Coordinates of k are in the reciprocal axes of the conventional cell.", "The remaining notes are on the crystal's structure and ground state.", "In a crystal of molecules, the gap in r²SCAN+rVV10 was typically 35 to 45% narrower than by G₀W₀ in our tests."], "values": {"refractive_index_at_long_wavelengths": 1.7, "electronic_permittivity": 2.88, "refractive_index_at_589_nm": 1.72, "refractive_index_at_589_nm_by_polarisation": {"along a": 1.61, "along b": 1.77, "along c": 1.77}, "birefringence_at_long_wavelengths": 0.149, "birefringence_at_589_nm": 0.158, "abbe_number": 52, "onset_of_direct_absorption_at_1_per_μm_eV": 6.5, "onset_above_band_gap_eV": 0.28, "onset_of_direct_absorption_at_10_per_μm_eV": 6.89, "direct_absorption_at_589_nm_per_μm": 0, "efficiency_of_an_ideal_solar_cell_0.5_μm_thick_by_direct_absorption_percent": 0.0}, "structure": {"cell": {"a": 7.252, "b": 9.292, "c": 5.745}, "sites": [["C", "4c", 0.0858, 0.25, 0.0214], ["H", "4c", 0.4403, 0.25, 0.4339], ["Cl", "4c", 0.1027, 0.25, 0.7138], ["Cl", "8d", 0.1877, 0.0941, 0.1431]], "relaxed_in": "r²SCAN+rVV10", "starting_structure": "a measured one from the Crystallography Open Database"}, "ground_state": {"method": "r²SCAN+rVV10", "program": "dft", "energy_above_hull_meV_per_atom": 60, "magnetic_order": "none"}, "notes_on_the_results": {"notes": ["Every transition is moved up by 1.24 eV, which makes the least direct gap 6.24 eV, as in HSE06. That is also its band gap, to within 0.02 eV.", "The transition across r²SCAN+rVV10's least direct gap, at a point near k = (0, 0, 0.33), is forbidden or nearly so: its Kane energy 2|p|²/m is under 0.01 eV. The first transition at that point whose mean Kane energy is 1 eV or more lies 1.64 eV higher.", "The polarisations' onsets lie close together: their spread, from where one reaches 1 per μm to where all do, is 0.05 eV.", "Up to 13 eV, the mean ε₂, smoothed by 0.1 eV, has peaks of 3.5 at 8.5 eV, 3.5 at 9.5 eV and 5.8 at 11.7 eV.", "The remaining notes are on the crystal's structure and ground state.", "Its volume ends 5% smaller than in the measured structure from which it began. The calculation leaves out thermal and zero-point expansion."]}, "run_times": {"this_property": ["HSE06 single point with band energies (20 atoms, 18 k-points, bands at 8 k-points): 22 s on 16 vCPUs (Intel Xeon).", "r²SCAN+rVV10 single point with independent-particle optics (20 atoms, 54 k-points, 128 bands, k·p interpolation between the k-points): 67 s on 4 vCPUs (AMD EPYC).", "r²SCAN+rVV10 single point with independent-particle optics (20 atoms, 54 k-points, 1 k-point for the optics, 45 empty bands): 28 s on 4 vCPUs (AMD EPYC).", "Together these used 12 vCPU-minutes."]}}